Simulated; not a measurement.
{"formula": "InSiTe", "space_group": "R-3m", "property": "point defect", "of": {"defect": "I on Te's site"}, "method": {"name": "DD-RSH-CAM supercell at one k-point, with the atoms held where r²SCAN+rVV10 left them after a search in PBEsol, and corrected for its size", "program": "VASP 6.6.1, with our DFT code for the band gap and the permittivities, and pydefect 0.10.1 for the correction", "known_error": "Seventeen donors' levels were 0.19 eV from measured ones on average, but the six deeper than 0.1 eV were 0.4 off and the worst 1.7."}, "notes": ["Charges from +1 to −1 were calculated, in a supercell of 48 atoms whose images lie 10.9 Å apart. There, at one mean-value k-point, away from Γ, VASP relaxed twelve defect structures with PBEsol, and then, with r²SCAN+rVV10, the best at each charge that the defect held. A relaxation stops, often at its first step in the second functional, once it is predicted to gain under 4 meV more in the first or 8 meV in the second, and that gain is counted. One that runs out of steps may have up to 50 meV left. The size correction (after Kumagai and Oba) uses a static permittivity of 9.0 to 12.2 by axis.", "Only the nearest neighbours are listed, so longer bonds may be left out.", "A shallow level's depth isn't the hybrid's own, since the model takes its mass and permittivity from the study in r²SCAN.", "The remaining notes are on the crystal's structure and ground state.", "Without spin–orbit coupling, a narrow gap in r²SCAN+rVV10 of a compound of Sb, Te, Hg or Tl can be too wide as well as too narrow.", "With spin–orbit coupling a gap in r²SCAN+rVV10 is usually too narrow, so it needn't be nearer the real one than the gap without."], "caution": "Some of these results are doubtful; see the notes after them.", "structure": {"cell": {"a": 4.104, "c": 36.788}, "sites": [["In", "6c", 0, 0, 0.2463], ["Si", "6c", 0, 0, 0.1761], ["Te", "6c", 0, 0, 0.3799]], "relaxed_in": "r²SCAN+rVV10", "starting_structure": "a guess, made by putting other elements into a structure that a learned potential had relaxed, and scaling its cell"}, "values": {"host_band_gap_eV": 0.92, "stable_charges": [1, 0], "transition_levels": [{"charges": "+1/0", "above_valence_band_eV": 0.9, "below_conduction_band_eV": 0.02, "kind": "shallow donor"}]}, "ground_state": {"method": "r²SCAN+rVV10", "program": "our DFT code", "energy_above_hull_meV_per_atom": 100, "magnetic_order": "none"}, "notes_on_the_results": {"notes": ["VASP then ran DD-RSH-CAM on three of the defect's structures and on the perfect cell, with the atoms held. Those are the states that were stable in r²SCAN or might become so, and the hybrid hasn't tested any other charge. The valence-band top is the perfect cell's highest level, moved by r²SCAN's step from its k-point to the true top, and the gap of 0.9 eV is DD-RSH-CAM's by our DFT code. These values leave out spin–orbit coupling, which narrows the ground state's gap by 0.11 eV. DD-RSH-CAM's share of exact exchange falls from 100% at short range to 10% at long range, which is the inverse of the crystal's electronic permittivity, and is half way between at 0.4 Å.", "As the Fermi level rises through the gap, the defect's charge goes from +1 to 0. (+1/0) is shallow: no deeper state of its electron was found, and a hydrogen-like model with a calculated band mass of 0.16 free-electron masses binds it by roughly 0.018 eV. No negative state was found to be stable in the gap (though the crossing (+1/−1) lies only 0.13 eV inside the conduction band).", "Counting from the valence-band top, the study from r²SCAN+rVV10's energies, in HSE06's gap of 0.9 eV, has (+1/0) shallow, about 0.018 eV from the conduction-band bottom by a hydrogen-like model.", "At a charge of +1, it has 3 In at 2.95 Å, where Te had 3 In at 2.80 Å.", "In DD-RSH-CAM some of the charge is in a band at a charge of 0, so that state is left out.", "At a charge of −1 the extra electrons spread widely from each of the search's usual starting structures that settled in PBEsol, whose conduction band lies too low. So four distorted starting structures were relaxed again at a k-point where that band lies 0.31 eV higher. The lowest structure that kept those electrons localised gave no such state back at the usual k-point, with its atoms held. A DX centre isn't ruled out.", "These further numbers aren't settled. A state at a charge of 0 isn't counted, since some of the charge is in a band. If it is counted, then by DD-RSH-CAM's own states, at +1, 0 and −1, (+1/0) lies 0.02 eV below the conduction-band bottom. The energy of so spread an electron depends on the cell. At its one k-point, the perfect crystal's lowest empty level lies 0.39 eV above the conduction-band bottom, and the electron gains up to 0.17 eV by exchange with itself.", "The remaining notes are on the crystal's structure and ground state.", "The crystal's relaxation moved far from the starting structure."]}, "run_times": {"this_property": ["Our DFT code, r²SCAN DFPT permittivity and Born charges with their ground state (6 atoms, 256 k-points, further k-points of its own for the field's response): 61 s on 16 vCPUs (AMD EPYC).", "Our DFT code, RPA@r²SCAN dielectric matrix at one q-point with its ground state (6 atoms, 4 k-points, 746 empty bands, 150 eV screening cutoff): 8 s on 16 vCPUs (AMD EPYC).", "Our DFT code, DD-RSH-CAM single point (6 atoms, 100 k-points): 37 s on 16 vCPUs (AMD EPYC).", "Our DFT code, DD-RSH-CAM's screened stand-in single point with band energies (6 atoms, 100 k-points, bands at 1 k-point): 41 s on 16 vCPUs (AMD EPYC).", "Our DFT code, r²SCAN single point, 2 runs (6 atoms): 5 s (256 k-points) and 7 s (64 k-points) on 4 vCPUs (AMD EPYC).", "Our DFT code, r²SCAN single point with band energies, 2 runs (6 atoms, 128 k-points): 5 s (bands at 3 k-points) and 8 s (bands at 89 k-points) on 4 vCPUs (AMD EPYC).", "Our DFT code, HSE06 single point with band energies (6 atoms, 100 k-points, bands at 1 k-point): 41 s on 16 vCPUs (AMD EPYC).", "Our DFT code, r²SCAN single point with band energies (6 atoms, 98 k-points, bands at 4 k-points): 6 s on 4 vCPUs (AMD EPYC).", "Our DFT code, r²SCAN DFPT Γ-point phonons, permittivity and Born charges with their ground state (6 atoms, 256 k-points, further k-points of its own for the field's response): 70 s on 16 vCPUs (AMD EPYC).", "pydefect, finite-size charge corrections, 14 runs: 2 to 4 s each on 4 vCPUs (AMD EPYC), summing to 44 s.", "Its runs, timed or not, include those on the perfect crystal, and the semilocal search for the defect's structures."]}}